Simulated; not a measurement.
{"formula": "Zr8O3N", "space_group": "C2/m", "property": "relaxed structure and formation energy", "method": {"name": "r²SCAN", "program": "dft", "known_error": "On compounds other than oxides and halides in our tests, it missed measured formation enthalpies by 0.06 eV per atom and volumes by 1.6% on average. Its competing phases and elements may have used any of our builds. Put on one zero, their energies agreed within 0.13 meV per atom in nine of ten, but about one magnetic run in fifty ended in another state."}, "notes": ["A learned potential took the relaxation's first steps, and DFT finished it. No distortion of lower symmetry was looked for, except any that an order of spins or orbitals brings, so the crystal may be unstable against one.", "The hull is built from a list of measured and predicted phases of these elements, in the same method. Most of those were relaxed by a learned potential and then loosely by DFT, which in a few left the potential's cell as it was.", "In our tests the cohesive energies of 22 transition metals missed by 0.4 eV per atom on average, and a compound carries its elements' errors in proportion.", "The states at the Fermi level are averaged over about 0.1 eV.", "A label such as Zr1 counts that element's sites, in the structure's order.", "The formation energy is relative to ω-Zr (lower in r²SCAN than its usual form), O₂ molecules and N₂ molecules.", "Our list of phases has no other structure of this formula, so none was compared."], "structure": {"cell": {"a": 10.375, "b": 6.577, "c": 7.695, "beta": 132.32}, "sites": [["Zr", "4i", 0.2101, 0, 0.672], ["Zr", "4i", 0.2961, 0, 0.3331], ["Zr", "8j", 0.043, 0.2539, 0.8349], ["O", "2a", 0, 0, 0], ["O", "4f", 0.25, 0.25, 0.5], ["N", "2b", 0, 0.5, 0]], "relaxed_in": "r²SCAN", "before_relaxation": {"source": "a calculated one from the Alexandria database", "space_group": "C2/m", "cell": {"a": 10.414, "b": 6.621, "c": 7.734, "beta": 132.24}, "sites": [["Zr", "4i", 0.2104, 0, 0.672], ["Zr", "4i", 0.2964, 0, 0.3335], ["Zr", "8j", 0.0431, 0.2542, 0.8354], ["O", "2a", 0, 0, 0], ["O", "4f", 0.25, 0.25, 0.5], ["N", "2b", 0, 0.5, 0]]}}, "values": {"formation_energy_eV_per_atom": -1.778, "energy_above_hull_meV_per_atom": 56, "cohesive_energy_eV_per_atom": 6.68, "band_gap_eV": 0.0, "states_at_fermi_level_per_eV_per_atom": 0.27, "unenhanced_sommerfeld_coefficient_mJ_per_K2_per_mol_of_atoms": 0.64, "density_g_per_cm3": 6.77, "volume_Å3_per_atom": 16.17, "magnetic_order": "none", "dimensions_of_bonding": 3, "is_polar": false, "nearest_neighbours_Å": {"Zr–N": 2.28, "Zr–O": 2.31}, "neighbours": {"Zr1": "1 N at 2.28 Å, 2 O at 2.32 Å and 12 Zr at 3.21 to 3.33 Å", "Zr2": "3 O (1 at 2.32 and 2 at 2.33 Å) and 12 Zr at 3.14 to 3.29 Å", "Zr3": "1 N at 2.28 Å, 2 O at 2.31 and 2.32 Å and 12 Zr at 3.16 to 3.34 Å", "O1": "6 Zr at 2.32 Å [OZr₆ octahedron]", "O2": "6 Zr (2 at 2.31, 2 at 2.32 and 2 at 2.33 Å) [OZr₆ octahedron]", "N": "6 Zr at 2.28 Å [NZr₆ octahedron]"}, "lowest_mixture_of_other_formulas": [{"formula": "Zr2O", "space_group": "P-31m", "share_of_atoms": 0.75, "formation_energy_eV_per_atom": -1.985, "structure_is_from": "OQMD"}, {"formula": "Zr2N", "space_group": "P4_2/mnm", "share_of_atoms": 0.25, "formation_energy_eV_per_atom": -1.38, "structure_is_from": "the Materials Project"}], "energy_above_that_mixture_meV_per_atom": 56}, "notes_on_the_results": {"notes": ["Through their 2 O and 1 N, Zr1 and Zr3 each share edges with 3 Zr, and corners with 9 Zr (Zr–N/O–Zr 90 to 180°). Through its 3 O, Zr2 shares edges with 3 Zr, and corners with 9 Zr (Zr–O–Zr 90 to 180°).", "The relaxed crystal is itself among the listed phases, one from Alexandria.", "No lower state came from starting with parallel spins."]}, "run_times": {"relaxation_and_ground_state": ["The learned potential PET-MAD, first guess at the structure, which DFT may not use (12 atoms): 11 s on 4 vCPUs (Intel Xeon).", "r²SCAN single point, 2 runs (12 atoms): 12 s (45 k-points, spin-polarised) and 12 s (180 k-points, light settings) on 4 vCPUs (AMD EPYC).", "r²SCAN single point, 3 runs (12 atoms): from 7 s to 10 s (both of those: 180 k-points, spin-polarised, light settings) on 16 vCPUs (AMD EPYC), summing to 26 s.", "r²SCAN relaxation, 2 runs (12 atoms): 13 s (192 k-points, 6 steps) and 24 s (500 k-points, 4 steps) on 16 vCPUs (AMD EPYC).", "r²SCAN single point with band energies (12 atoms, 245 k-points, bands at 326 k-points): 15 s on 16 vCPUs (AMD EPYC).", "Together these used 23 vCPU-minutes."]}}